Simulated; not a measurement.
{"material": "Nb(110) on TaN-ended TaN(11−21) (ε-TaN structure)", "family": "metal films on ceramics with which they would react", "design": {"metal": "Nb(110)", "substrate": "epsilon-TaN(11-21):TaN"}, "interface": "Nb(110) on TaN-ended TaN(11−21) (ε-TaN structure)", "metal_structure": "bcc", "model": "A clean film on a clean face, at 0 K. It is strained to a common cell with at least six of its atoms to a layer, and never to a smaller one or a multiple of that, even where the two lattices match, so it usually meets the face at many different sites. The work of adhesion is the work to part them, or twice the metal's surface energy if that is less. The contact angle follows from it by the Young–Dupré equation.", "method": "r²SCAN+rVV10 with PAW at 450 eV, in the DFT code. The learned potential PET-MAD searched for the face's reconstruction and the film's placing, and DFT relaxed the lowest that it found, with the ceramic's lower half held and the film's outer layers rigid. There is no dipole correction. Each material's crystal and surface energy, and an insulator's band edges, were calculated once beforehand, and aren't among this design's timed runs.", "check_against_measurements": {"summary": "This method failed its check. On 45 pairs that would react, changes in the work of adhesion were 1.3 J/m² from those of liquid drops, mostly read at second hand, where 0.45 was allowed and predicting none gives 0.94. Under half of the large changes had the right sign. The drops' works were divided by 0.78, for temperature. A real drop lies on the products of its reaction, while this film lies on the unreacted crystal. The angle was not scored, and the height and any barrier are unchecked.", "properties": {}}, "warnings": ["This face's ending names its highest atoms, or an ionic crystal's highest cation, which needn't make up its whole outer plane."], "work_of_adhesion_J_per_m2": 3.93, "work_to_part_J_per_m2": 3.93, "work_to_part_before_sides_relax_J_per_m2": 4.9, "work_to_part_by_PET_MAD_J_per_m2": 3.51, "given_back_as_sides_relax_J_per_m2": {"film": 0.65, "ceramic": 0.31}, "contact_angle_degrees": 54, "metal_surface_energy_J_per_m2": 2.48, "ceramic_surface_energy_mean_of_both_faces_J_per_m2": 3.29, "first_layer_above_highest_ceramic_atom_angstrom": 1.81, "first_layer_to_nearest_ceramic_atom": {"Nb–Ta": {"least_angstrom": 2.65, "mean_angstrom": 2.8, "film_atoms": 9, "film_atoms_near_the_least": 9, "near_means_within_angstrom": 0.35}, "Nb–N": {"least_angstrom": 2.14, "mean_angstrom": 2.47, "film_atoms": 9, "film_atoms_near_the_least": 6, "near_means_within_angstrom": 0.35}}, "in_the_top_angstrom_of_a_cell_of_the_bare_face": "3 N and 3 Ta", "area_angstrom2": 70.0, "film_principal_strains": [0.0497, -0.0351], "angle_as_laid_between_film_shortest_in_plane_bond_and_face_shortest_repeat_degrees": 28.0, "k_mesh": [3, 3, 1], "crystals": ["TaN is indexed in P-62m, with a = 5.189 Å, c = 2.904 Å, as DFT relaxed it. It started from the Crystallography Open Database's entry 2106407, which PET-MAD relaxed first."], "structure_relaxed_by_PET_MAD": {"cell_angstrom": [[5.101, 5.886, 0.0], [-6.792, 5.886, 0.0], [0.0, 0.0, 29.122]], "elements": ["Ta", "Ta", "N", "N", "N", "N", "N", "N", "Ta", "Ta", "Ta", "Ta", "Ta", "Ta", "N", "N", "N", "N", "N", "N", "Ta", "Ta", "Ta", "Ta", "Ta", "Ta", "N", "N", "N", "N", "N", "N", "Ta", "Ta", "Ta", "Ta", "Ta", "Ta", "N", "N", "N", "N", "N", "N", "Ta", "Ta", "Ta", "Ta", "Ta", "Ta", "N", "N", "N", "N", "N", "N", "Ta", "Ta", "Ta", "Ta", "Nb", "Nb", "Nb", "Nb", "Nb", "Nb", "Nb", "Nb", "Nb", "Nb", "Nb", "Nb", "Nb", "Nb", "Nb", "Nb", "Nb", "Nb", "Nb", "Nb", "Nb", "Nb", "Nb", "Nb", "Nb", "Nb", "Nb", "Nb", "Nb", "Nb", "Nb", "Nb", "Nb", "Nb", "Nb", "Nb"], "positions_angstrom": [[-2.614, 10.348, 6.257], [-1.768, 4.462, 6.257], [1.261, 1.68, 6.33], [0.416, 7.566, 6.33], [-1.729, 2.735, 5.5], [-2.574, 8.621, 5.5], [-3.124, 5.948, 6.574], [2.823, 5.948, 6.574], [-1.584, 7.543, 6.729], [-0.738, 1.657, 6.729], [0.792, 5.702, 6.825], [-5.154, 5.702, 6.825], [2.24, 2.652, 7.735], [1.394, 8.538, 7.735], [-1.734, 11.696, 8.11], [-0.888, 5.81, 8.11], [-2.775, 7.854, 8.535], [-1.929, 1.968, 8.535], [1.384, 4.321, 8.486], [-4.562, 4.321, 8.486], [-1.524, 9.669, 8.735], [-0.678, 3.783, 8.735], [3.004, 5.746, 8.731], [-2.943, 5.746, 8.731], [0.846, 0.976, 9.685], [0.0, 6.862, 9.685], [3.657, 4.223, 10.131], [-2.297, 4.223, 10.143], [-4.186, 6.232, 10.453], [1.762, 6.251, 10.45], [-0.017, 2.616, 10.456], [-0.848, 8.503, 10.468], [1.581, 4.081, 10.648], [-4.369, 4.084, 10.685], [-2.971, 8.017, 10.659], [-2.13, 2.146, 10.676], [-2.265, 11.113, 11.666], [-1.422, 5.206, 11.676], [-4.549, 8.465, 12.096], [1.432, 8.515, 12.21], [0.39, 4.586, 12.302], [-0.474, 10.468, 12.38], [-2.305, 6.903, 12.325], [3.635, 6.926, 12.347], [0.142, 2.435, 12.611], [-0.694, 8.317, 12.627], [-4.389, 6.364, 12.624], [1.544, 6.395, 12.601], [-3.683, 9.489, 13.639], [-2.75, 3.584, 13.842], [0.81, 0.97, 13.98], [-0.058, 6.801, 14.082], [-1.904, 8.8, 14.352], [-0.988, 2.832, 14.722], [2.175, 5.277, 14.315], [-3.782, 5.222, 14.53], [0.119, 4.696, 14.393], [-0.766, 10.606, 14.496], [-2.159, 6.6, 14.403], [3.816, 6.524, 14.422], [-2.894, 16.235, 16.732], [-3.768, 13.649, 16.723], [0.419, 16.796, 16.443], [-5.273, 18.067, 16.681], [-5.986, 15.511, 16.646], [-1.776, 18.799, 16.368], [-0.737, 13.952, 15.775], [-8.468, 17.399, 16.973], [-4.149, 20.632, 16.415], [-1.23, 16.513, 18.934], [-2.131, 13.904, 18.923], [-3.204, 11.227, 19.016], [-3.498, 18.476, 18.935], [-4.43, 15.838, 18.95], [-5.423, 13.193, 18.964], [-5.83, 20.376, 18.861], [-6.692, 17.763, 19.011], [-7.672, 15.128, 18.954], [-2.853, 16.153, 21.292], [-3.798, 13.537, 21.292], [0.357, 16.807, 21.292], [-5.117, 18.115, 21.292], [-6.062, 15.499, 21.292], [-1.907, 18.769, 21.292], [-0.589, 14.191, 21.292], [-8.326, 17.461, 21.292], [-4.171, 20.731, 21.292], [-1.248, 16.48, 23.622], [-2.194, 13.864, 23.622], [-3.139, 11.248, 23.622], [-3.512, 18.442, 23.622], [-4.458, 15.826, 23.622], [-5.403, 13.21, 23.622], [-5.776, 20.404, 23.622], [-6.722, 17.788, 23.622], [-7.667, 15.172, 23.622]]}, "structure_relaxed_by_DFT": {"cell_angstrom": [[5.101, 5.886, 0.0], [-6.792, 5.886, 0.0], [0.0, 0.0, 29.122]], "elements": ["Ta", "Ta", "N", "N", "N", "N", "N", "N", "Ta", "Ta", "Ta", "Ta", "Ta", "Ta", "N", "N", "N", "N", "N", "N", "Ta", "Ta", "Ta", "Ta", "Ta", "Ta", "N", "N", "N", "N", "N", "N", "Ta", "Ta", "Ta", "Ta", "Ta", "Ta", "N", "N", "N", "N", "N", "N", "Ta", "Ta", "Ta", "Ta", "Ta", "Ta", "N", "N", "N", "N", "N", "N", "Ta", "Ta", "Ta", "Ta", "Nb", "Nb", "Nb", "Nb", "Nb", "Nb", "Nb", "Nb", "Nb", "Nb", "Nb", "Nb", "Nb", "Nb", "Nb", "Nb", "Nb", "Nb", "Nb", "Nb", "Nb", "Nb", "Nb", "Nb", "Nb", "Nb", "Nb", "Nb", "Nb", "Nb", "Nb", "Nb", "Nb", "Nb", "Nb", "Nb"], "positions_angstrom": [[-2.614, 10.348, 6.257], [-1.768, 4.462, 6.257], [1.261, 1.68, 6.33], [0.416, 7.566, 6.33], [-1.729, 2.735, 5.5], [-2.574, 8.621, 5.5], [-3.124, 5.948, 6.574], [2.823, 5.948, 6.574], [-1.584, 7.543, 6.729], [-0.738, 1.657, 6.729], [0.792, 5.702, 6.825], [-5.154, 5.702, 6.825], [2.24, 2.652, 7.735], [1.394, 8.538, 7.735], [-1.734, 11.696, 8.11], [-0.888, 5.81, 8.11], [-2.775, 7.854, 8.535], [-1.929, 1.968, 8.535], [1.384, 4.321, 8.486], [-4.562, 4.321, 8.486], [-1.524, 9.669, 8.735], [-0.678, 3.783, 8.735], [3.004, 5.746, 8.731], [-2.943, 5.746, 8.731], [0.846, 0.976, 9.685], [0.0, 6.862, 9.685], [3.646, 4.212, 10.102], [-2.304, 4.214, 10.12], [-4.179, 6.229, 10.458], [1.77, 6.242, 10.448], [-0.024, 2.624, 10.462], [-0.858, 8.51, 10.483], [1.573, 4.083, 10.641], [-4.372, 4.088, 10.676], [-2.972, 8.014, 10.66], [-2.129, 2.141, 10.668], [-2.264, 11.112, 11.63], [-1.42, 5.222, 11.641], [-4.56, 8.45, 12.072], [1.426, 8.507, 12.189], [0.389, 4.597, 12.295], [-0.471, 10.475, 12.36], [-2.3, 6.913, 12.327], [3.642, 6.931, 12.332], [0.143, 2.447, 12.606], [-0.697, 8.33, 12.626], [-4.384, 6.366, 12.614], [1.547, 6.4, 12.58], [-3.701, 9.499, 13.61], [-2.754, 3.601, 13.83], [0.831, 0.98, 13.951], [-0.044, 6.827, 14.049], [-1.903, 8.841, 14.3], [-0.951, 2.863, 14.672], [2.199, 5.314, 14.272], [-3.774, 5.264, 14.467], [0.159, 4.75, 14.384], [-0.768, 10.64, 14.492], [-2.126, 6.642, 14.425], [3.835, 6.55, 14.416], [-2.867, 16.188, 16.649], [-3.761, 13.653, 16.635], [0.437, 16.792, 16.419], [-5.303, 17.972, 16.629], [-5.999, 15.443, 16.604], [-1.799, 18.774, 16.42], [-0.667, 14.012, 15.681], [-8.467, 17.412, 16.955], [-4.173, 20.616, 16.357], [-1.209, 16.464, 18.861], [-2.102, 13.878, 18.845], [-3.179, 11.161, 18.937], [-3.499, 18.411, 18.849], [-4.432, 15.789, 18.857], [-5.39, 13.126, 18.87], [-5.816, 20.336, 18.763], [-6.66, 17.717, 18.952], [-7.672, 15.064, 18.865], [-2.831, 16.094, 21.173], [-3.777, 13.478, 21.173], [0.378, 16.748, 21.173], [-5.095, 18.056, 21.173], [-6.041, 15.44, 21.173], [-1.886, 18.71, 21.173], [-0.567, 14.132, 21.173], [-8.305, 17.402, 21.173], [-4.15, 20.672, 21.173], [-1.226, 16.421, 23.504], [-2.172, 13.805, 23.504], [-3.118, 11.189, 23.504], [-3.49, 18.383, 23.504], [-4.436, 15.767, 23.504], [-5.382, 13.151, 23.504], [-5.754, 20.345, 23.504], [-6.7, 17.729, 23.504], [-7.646, 15.113, 23.504]]}, "notes_on_the_results": {"warnings": ["The ceramic's top, from which the height is taken, is at its highest N, and 0.28 Å above the bare face's. Of the atoms in its outer 1 Å, 2 of 6 N have risen by 0.12 to 0.28 Å, 2 of 6 Ta have risen by 0.12 to 0.22 Å and 1 of 6 N has sunk by 0.11 Å. The rest have kept their heights within 0.1 Å.", "By PET-MAD's energies of known phases, these two would react, by 0.15 eV an atom. This is their contact before any new phase has grown."]}, "run_times": ["search of a film's placings with PET-MAD (96 atoms): 84 s on 16 vCPUs (AMD EPYC).", "r²SCAN+rVV10 relaxation of a slab, 5 runs (36 to 96 atoms): 44 to 275 s each on 16 vCPUs (Intel Xeon)."]}